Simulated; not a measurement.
{"formula": "AgCuSc2O4", "space_group": "P-6m2", "property": "phonon spectrum", "method": {"name": "harmonic phonons by finite displacements in r²SCAN", "program": "The DFT code for the forces and phonopy 4.13 for the interpolation, with our own scripts for the force constants and sums", "known_error": "In our tests of r²SCAN on insulators without moments, the highest optical frequency at Γ, without any longitudinal shift, was typically 1.3% from the measured one (91 crystals) and the entropy at 298 K 1.2% (62), with nine in ten within about 6 and 4%, but one soft polar mode was 30% too low."}, "notes": ["The force constants are from frozen waves at 8 distinct wavevectors, on a superlattice that is at least 11 Å across.", "The LO–TO splitting is from Born charges and ε∞ found by perturbation theory with r²SCAN.", "The optical frequencies at Γ are without the shift of the longitudinal modes.", "The sums over the modes are given whether or not the crystal survives to each temperature, and leave out anharmonicity and thermal expansion.", "An instability between the calculated wavevectors could be missed, as could a weak one to a uniform strain.", "The Debye temperature is that of a Debye spectrum with the same mean frequency, and can lie far from the usual one, which rests on the sound waves.", "The dispersion's lines are in the reciprocal axes of the conventional cell, and run from Γ up to the wave that doubles the primitive cell. A point with * is interpolated, which is least sure for the lowest branches, and can make a real mode imaginary. At ζ = 0 the longitudinal modes have their shift for that direction.", "The remaining notes are on the crystal's structure and ground state.", "r²SCAN binds monovalent Cu in oxides too weakly against divalent Cu and the metal, by about 0.1 eV for each Cu atom in our test against measurement. So it makes Cu₂O unstable against CuO and Cu, though the real one is stable.", "r²SCAN puts Cu's and Ag's filled d levels too high, so such a compound's gap is typically 0.8 to 1.5 eV too narrow, and can close."], "values": {"has_imaginary_modes": false, "highest_frequency_cm-1": 746, "optical_frequencies_at_gamma_cm-1": [45, 45, 73, 73, 128, 128, 201, 254, 334, 334, 334, 349, 349, 390, 390, 405, 405, 570, 649, 707, 723], "highest_longitudinal_frequency_at_gamma_cm-1": 746, "frequencies_at_zone_boundary_cm-1": {"A": [22, 22, 28, 28, 83, 83, 113, 122, 125, 125, 296, 330, 340, 340, 341, 341, 395, 395, 402, 402, 650, 678, 707, 746], "L": [54, 66, 71, 95, 129, 140, 175, 211, 212, 213, 362, 365, 366, 369, 376, 387, 446, 446, 480, 490, 547, 573, 620, 656], "M": [54, 66, 72, 95, 117, 152, 171, 210, 213, 213, 360, 366, 369, 369, 374, 387, 441, 452, 478, 488, 549, 572, 620, 656]}, "dispersion_cm-1": {"(ζ, 0, 0)": {"ζ = 0": [0, 0, 0, 45, 45, 73, 73, 128, 129, 201, 254, 334, 335, 335, 349, 390, 390, 404, 405, 552, 570, 649, 707, 723], "ζ = 1/8*": [28, 48, 60, 81, 89, 92, 130, 136, 166, 208, 245, 320, 337, 351, 385, 390, 401, 405, 415, 549, 570, 618, 683, 712], "ζ = 1/4*": [61, 65, 67, 82, 93, 153, 169, 177, 217, 264, 271, 294, 344, 359, 381, 386, 394, 401, 487, 530, 573, 576, 654, 689], "ζ = 3/8*": [62, 65, 72, 95, 100, 176, 177, 195, 201, 234, 354, 354, 356, 369, 376, 392, 397, 407, 502, 502, 559, 575, 630, 666], "ζ = 1/2": [54, 66, 72, 95, 117, 152, 171, 210, 213, 213, 360, 366, 369, 369, 374, 387, 441, 452, 478, 488, 549, 572, 620, 656]}, "(ζ, ζ, 0)": {"ζ = 0": [0, 0, 0, 45, 45, 73, 73, 128, 129, 201, 254, 334, 335, 335, 349, 390, 390, 404, 405, 552, 570, 649, 707, 723], "ζ = 1/6": [63, 67, 76, 78, 93, 177, 185, 189, 211, 259, 295, 305, 355, 368, 377, 384, 386, 401, 498, 525, 565, 573, 645, 681], "ζ = 1/4*": [62, 68, 71, 87, 112, 153, 169, 212, 273, 276, 358, 370, 372, 374, 380, 386, 391, 406, 504, 505, 541, 566, 618, 657], "ζ = 1/3": [62, 71, 73, 76, 130, 135, 152, 202, 348, 349, 351, 355, 355, 367, 390, 398, 400, 404, 504, 513, 516, 556, 610, 650], "ζ = 1/2": [54, 66, 72, 95, 117, 152, 171, 210, 213, 213, 360, 366, 369, 369, 374, 387, 441, 452, 478, 488, 549, 572, 620, 656]}, "(0, 0, ζ)": {"ζ = 0": [0, 0, 0, 45, 45, 73, 73, 128, 128, 201, 254, 335, 335, 346, 349, 349, 390, 390, 405, 405, 649, 680, 707, 746], "ζ = 1/8*": [6, 6, 30, 43, 43, 75, 75, 127, 127, 191, 262, 335, 335, 345, 348, 348, 391, 391, 405, 405, 649, 679, 707, 746], "ζ = 1/4*": [12, 12, 38, 38, 60, 79, 79, 126, 126, 170, 276, 336, 336, 340, 346, 346, 392, 392, 404, 404, 649, 679, 707, 746], "ζ = 3/8*": [18, 18, 32, 32, 82, 82, 89, 125, 125, 145, 290, 334, 338, 338, 344, 344, 394, 394, 403, 403, 649, 679, 707, 746], "ζ = 1/2": [22, 22, 28, 28, 83, 83, 113, 122, 125, 125, 296, 330, 340, 340, 341, 341, 395, 395, 402, 402, 650, 678, 707, 746]}}, "density_of_states": {"bin_width_cm-1": 40, "percent_of_modes": [0, 13, 7, 6, 5, 6, 4, 3, 7, 18, 5, 1, 7, 4, 4, 3, 4, 1, 0]}, "mean_frequency_cm-1": 324, "mean_frequency_by_element_cm-1": {"Ag": 108, "Cu": 155, "Sc": 273, "O": 446}, "debye_temperature_of_the_mean_frequency_K": 621, "widest_gap_cm-1": 0, "zero_point_energy_meV_per_atom": 60.2, "vibrational_free_energy_meV_per_atom": {"50 K": 60, "100 K": 57, "200 K": 46, "298 K": 27, "600 K": -70, "1000 K": -254}, "vibrational_entropy_J_per_K_mol_atoms": {"50 K": 2.4, "100 K": 6.8, "200 K": 15.3, "298 K": 22.5, "600 K": 37.8, "1000 K": 50.1}, "isochoric_heat_capacity_J_per_K_mol_atoms": {"50 K": 4.3, "100 K": 8.8, "200 K": 16.0, "298 K": 19.8, "600 K": 23.4, "1000 K": 24.4}, "isochoric_specific_heat_at_298_K_J_per_g_K": 0.486, "mean_on_site_force_constant_N_per_m": {"Ag": 128, "Cu": 171, "Sc": 237, "O": 205}, "rms_displacement_along_one_axis_at_298_K_Å": {"Ag": 0.11, "Cu": 0.12, "Sc": 0.075, "O": 0.077}, "rms_displacement_along_one_axis_at_0_K_Å": {"Ag": 0.044, "Cu": 0.052, "Sc": 0.042, "O": 0.053}, "rms_displacement_by_axis_at_298_K_Å": {"Ag": {"c": 0.07, "perpendicular to c": 0.126}, "Cu": {"c": 0.067, "perpendicular to c": 0.139}, "Sc": {"c": 0.091, "perpendicular to c": 0.065}, "O": {"c": 0.073, "perpendicular to c": 0.08}}}, "structure": {"cell": {"a": 3.21, "c": 11.877}, "sites": [["Ag", "1a", 0, 0, 0], ["Cu", "1d", "1/3", "2/3", 0.5], ["Sc", "2i", "2/3", "1/3", 0.2608], ["O", "2g", 0, 0, 0.1748], ["O", "2h", "1/3", "2/3", 0.3467]], "relaxed_in": "r²SCAN", "starting_structure": "a calculated one from the Open Quantum Materials Database"}, "ground_state": {"method": "r²SCAN", "program": "dft", "energy_above_hull_meV_per_atom": 59, "magnetic_order": "none"}, "notes_on_the_results": {"notes": ["The zone's boundary is listed only where a wave doubles the cell. The softest mode there has 41% of its kinetic energy on Sc, 30% on Cu and 29% on O, and moves the atoms mostly perpendicular to c.", "The spectrum has no gap wider than 6 cm⁻¹."]}, "run_times": {"this_property": ["r²SCAN single point (8 atoms, 432 k-points): 14 s on 4 vCPUs (AMD EPYC).", "r²SCAN single point, 53 runs: from 9 s (8 atoms, 432 k-points) to 89 s (48 atoms, 72 k-points) on 16 vCPUs (AMD EPYC), summing to 34 min.", "r²SCAN DFPT permittivity and Born charges with their ground state (8 atoms, 243 k-points, further k-points of its own for the field's response): 22 s on 16 vCPUs (Intel Xeon).", "phonopy, phonon spectrum and thermal properties from given force constants (8 atoms): 2 s on 4 vCPUs (AMD EPYC).", "phonopy, phonon density of states from given force constants (8 atoms): 2 s on 4 vCPUs (AMD EPYC).", "phonopy, phonon dispersion from given force constants (8 atoms): 1 s on 4 vCPUs (AMD EPYC).", "Together these used 9.2 vCPU-hours."]}}